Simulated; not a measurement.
{"formula": "Tl2CeP2S7", "space_group": "P2_1/c", "property": "a calculation that gave no result", "of": "relaxed structure and ground state", "method": {"name": "HSEsol", "program": "The DFT code and perhaps", "in_general": "The crystal is relaxed with density functional theory in a plane-wave PAW code, using HSEsol, a hybrid of PBEsol with a quarter of exact exchange at short range, with spin. DFT starts from a learned potential's guess (PET-MAD or PET-OMat) where that lies near the starting structure, and from the starting structure too where the guess goes far. A few collinear magnetic orders are tried wherever a moment survives, and the relaxation keeps the starting symmetry unless such an order lowers it. All this is at 0 K, for perfectly ordered crystals, without zero-point energy, spin–orbit coupling, a Hubbard U or long-range dispersion forces. Here r²SCAN relaxes each crystal first and searches its magnetic orders. HSEsol then relaxes it again on a coarser k-mesh, and its energy is corrected to the usual mesh by the change that r²SCAN shows between the two. In HSE06, where we tested it, that leaves an error of about 2 meV per atom in an insulator, and up to 20 in a metal. Where both functionals give a crystal no moments and a gap of over 0.15 eV, and r²SCAN shows that the coarser mesh displaces its structure, that is corrected in the same way."}, "notes": ["Its times may leave out other runs that it had begun."], "structure": {"relaxed_in": null, "starting_structure": "a measured one from the Crystallography Open Database", "before_relaxation": {"space_group": "P2_1/c", "cell": {"a": 9.27, "b": 6.675, "c": 20.486, "beta": 108.41}, "sites": [["Tl", "4e", 0.1752, 0.008, 0.313], ["Tl", "4e", 0.2458, 0.5123, 0.4899], ["Ce", "4e", 0.3383, 0.0226, 0.6518], ["P", "4e", 0.0329, 0.0063, 0.4533], ["P", "4e", 0.4324, 0.5118, 0.3349], ["S", "4e", 0.0519, 0.2447, 0.6005], ["S", "4e", 0.0733, 0.7485, 0.0998], ["S", "4e", 0.2194, 0.0004, 0.7659], ["S", "4e", 0.2609, 0.0204, 0.4885], ["S", "4e", 0.4106, 0.0529, 0.2159], ["S", "4e", 0.4497, 0.7477, 0.3991], ["S", "4e", 0.4736, 0.238, 0.8943]]}}, "notes_on_the_results": {"notes": ["It was stopped before it finished."]}, "run_times": {"this_calculation": ["The learned potential PET-MAD, first guess at the structure, which DFT may not use (48 atoms): 18 s on 4 vCPUs (AMD EPYC).", "r²SCAN single point, 7 runs (48 atoms): from 95 s to 11 min (both of those: 12 k-points, spin-polarised, light settings) on 16 vCPUs, summing to 40 min.", "r²SCAN single point (48 atoms, 48 k-points, spin-polarised): 17 min on 32 vCPUs (Intel Xeon).", "r²SCAN relaxation, with its SCF unconverged, 2 runs (48 atoms, spin-polarised): 5.8 min (18 k-points) and 9.0 min (36 k-points) on 16 vCPUs (AMD EPYC).", "r²SCAN relaxation, 2 runs (48 atoms, spin-polarised): 15 min (36 k-points, 2 steps) and 37 min (18 k-points, 14 steps) on 32 vCPUs (AMD EPYC).", "r²SCAN relaxation (48 atoms, 36 k-points, spin-polarised, 2 steps): 34 min on 16 vCPUs (Intel Xeon).", "HSEsol single point, 3 runs (48 atoms, 6 k-points, spin-polarised): 1.7 to 3.0 h each on 32 vCPUs, summing to 7.0 h.", "PBEsol+U single point, with its SCF unconverged, 4 runs (48 atoms, 4 k-points, spin-polarised): 9.0 to 21 min each on 4 vCPUs (AMD EPYC), summing to 58 min.", "PBEsol+U single point, 2 runs (48 atoms, 4 k-points, spin-polarised): 5.5 to 5.8 min each on 16 vCPUs (AMD EPYC).", "PBEsol+U single point, 2 runs (48 atoms, 4 k-points, spin-polarised): 68 to 70 s each on 4 vCPUs (AMD EPYC).", "PBEsol+U search for the lowest filling of the orbitals, 2 runs (48 atoms, 4 k-points, spin-polarised, light settings): 3.7 to 4.9 min each on 4 vCPUs (AMD EPYC).", "HSEsol single point, with its SCF unconverged, 2 runs (48 atoms, 6 k-points, spin-polarised): 6.1 to 9.4 min each on 32 vCPUs.", "HSEsol relaxation, unfinished (48 atoms, 6 k-points, spin-polarised): 10 h on 32 vCPUs (Intel Xeon).", "Together these used 620 vCPU-hours."]}}